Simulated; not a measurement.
{"formula": "KEuSiS4", "space_group": "P2_1", "property": "dielectric response", "method": {"name": "PBEsol+U (U = 8.8 eV on Eu) perturbation theory, at 0 K", "program": "dft", "known_error": "In our tests of PBEsol on magnetic insulators, nearly all with a U, the electronic permittivity was typically 17% above the measured one (17 crystals, whose mean errors ran from 5 to 40%), and the static one typically 15% off, mostly too high, and at worst by about 43% (19, many measured at room temperature)."}, "notes": ["The remaining notes are on the crystal's structure and ground state.", "r²SCAN puts Eu's filled 4f levels too high, which narrows the gap of a compound of divalent Eu or closes it, and its volume can be 5% too small. It also binds trivalent Eu too weakly, by about 0.6 eV for each Eu atom beyond its usual error, in our test against measurement.", "Beside the open 4f shell of trivalent Ce, Eu or Yb, the gap in r²SCAN usually opens at the 4f levels, and was 4 to 8 times too narrow in our tests on five oxides.", "r²SCAN can choose the wrong magnetic order, or give one to a crystal that really has none."], "caution": "Some of these results are doubtful; see the notes after them.", "values": {"static_permittivity": null, "electronic_permittivity": null, "ionic_permittivity": null, "refractive_index": null, "principal_refractive_indices": null, "birefringence": null, "reflectance_below_the_gap": null, "electronic_polarisability_Å3_per_formula_unit": null, "static_permittivity_tensor": null, "electronic_permittivity_tensor": null, "born_charges_e": null, "infrared_active_frequencies_cm-1": null, "permittivity_that_each_adds": null, "other_optical_frequencies_cm-1": null, "highest_polar_longitudinal_frequency_cm-1": null}, "structure": {"cell": {"a": 6.569, "b": 6.721, "c": 8.583, "beta": 107.27}, "sites": [["K", "2a", 0.2308, 0, 0.4341], ["Eu", "2a", 0.2665, 0.0304, 0.9449], ["Si", "2a", 0.2822, 0.482, 0.1807], ["S", "2a", 0.0856, 0.4328, 0.9378], ["S", "2a", 0.0894, 0.4787, 0.3373], ["S", "2a", 0.4833, 0.7539, 0.772], ["S", "2a", 0.4654, 0.7469, 0.2064]], "relaxed_in": "r²SCAN", "starting_structure": "a measured one from the Crystallography Open Database"}, "ground_state": {"method": "r²SCAN", "program": "dft", "energy_above_hull_meV_per_atom": 0, "magnetic_order": "ferromagnetic", "kind_of_order_is_decided_in_this_method": false}, "notes_on_the_results": {"notes": ["Those differ slightly, which adds to the error of any difference between the runs, and can by itself fail a check.", "No permittivity is given. In r²SCAN the gap is under 0.3 eV, so the crystal was relaxed again in PBEsol+U, with a U of 8.8 eV on Eu. These results are for that crystal, and the structure that is given is the one from which it began. The new cell is 3.4% smaller, with the space group P2_1/m. Any axes, sites and symmetries in these results are that group's. In PBEsol+U the crystal has no gap, so it screens a steady field completely.", "The remaining notes are on the crystal's structure and ground state.", "Its Eu has a moment of about 6 μB, which marks it as trivalent, or nearly so. The real trivalent ion has no moment in its ground state, since its orbital moment, which is left out here, cancels its spin. r²SCAN also puts its one empty majority-spin 4f level at or just above the Fermi level, which closes any real gap or makes it far too narrow.", "The magnetic order is undecided, since the lowest states are too close to rank with confidence."]}, "run_times": {"this_property": ["PBEsol+U single point (14 atoms, 24 k-points, spin-polarised): 39 s on 4 vCPUs (AMD EPYC).", "PBEsol+U search for the lowest filling of the orbitals, 2 runs (14 atoms, spin-polarised, light settings): 13 s (8 k-points) and 38 s (12 k-points) on 4 vCPUs (AMD EPYC).", "PBEsol+U single point, 3 runs (14 atoms, spin-polarised): from 15 s (18 k-points, light settings) to 23 s (24 k-points) on 4 vCPUs (AMD EPYC), summing to 59 s.", "PBEsol+U single point (14 atoms, 240 k-points, spin-polarised): 39 s on 16 vCPUs (AMD EPYC).", "PBEsol+U relaxation, 2 runs (14 atoms, 120 k-points, spin-polarised): 57 s (8 steps) and 64 s (11 steps) on 16 vCPUs (AMD EPYC).", "PBEsol+U single point with band energies (14 atoms, 240 k-points, bands at 195 k-points, spin-polarised): 42 s on 16 vCPUs (AMD EPYC).", "Together these used 64 vCPU-minutes."]}}